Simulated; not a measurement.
{"fragment": "Si(CH3)3(N(C(CH3)(NCH3))(CH3))", "formula": "SiC7H18N2", "face": "Ru(0001)", "about": "Part of a network of reactions for the thermal atomic layer deposition of Ru on itself. The slab was cut from the crystal at rev-vdW-DF2's lattice (a = 2.711, c = 4.276 Å), and is 6.4 Å thick, with its lowest 50% of atoms held. In rev-vdW-DF2's tests of this slab with Cl, CO and an adatom, a finer k-mesh than the energies' moved an energy of adsorption by up to 0.01 eV (0.5%), a wider cell (where the site was the same) by 0.01 eV (0.6%), and more held layers by 0.07 eV (3.3%), where the percentages are of those energies' mean size.", "method": "Plane-wave PAW DFT. rev-vdW-DF2 made the structures and vibrations, from starts that learned potentials proposed, and r²SCAN+rVV10, optB88-vdW and RPBE are single points on those structures. optB88-vdW is close kin to rev-vdW-DF2, so their agreement shows little, and RPBE has no dispersion, so it binds large fragments too weakly. A star marks what is adsorbed. Each fragment is alone in its cell on a clean face, where a film that grows is crowded and rough. Energies are electronic, with no zero-point energy unless they say so. The slab is Ru100, with its lowest 50 atoms held, in a cell of 1.59 nm² by 25 Å, with a dipole correction. Its k-mesh is 2×2 shifted for structures and 3×3 shifted for energies, which are extrapolated from a Gaussian smearing of 0.2 eV. Each energy had a search for lower electronic states. rev-vdW-DF2's also tested for a magnet, and the other methods have spin only where it found one. Free molecules and solids were relaxed in rev-vdW-DF2 too, in cells and meshes of their own, and each method has one cutoff for them and the slab. Atoms count as bonded within 1.22 times the sum of their covalent radii plus 0.1 Å, and hollows of different stacking aren't told apart. Wavenumbers are with the slab held still, so by the reduced mass the stretch of a bond to one of its atoms is too low, by up to about half where that atom is much the lighter.", "search": "The learned potential PET-MAD relaxed 112 starts, which were made by bringing the free molecule down onto the face, so a form that lies behind a barrier isn't among them. It then tried 96 changes to the lowest. Another learned potential relaxed 144 more starts. DFT relaxed 4 of the proposed structures.", "known_errors": ["Against 9 binding energies of H, O and small molecules on Ru, Rh and Ir, derived from measurements, the mean absolute error was 0.33 eV (29% of the mean size) in rev-vdW-DF2, 0.49 (43%) in r²SCAN+rVV10, 0.33 (29%) in optB88-vdW and 0.29 (25%) in RPBE. In rev-vdW-DF2, all of them were too strong. RPBE's error is mostly that of NH₃ and two alkanes, which it binds too weakly or not at all. In rev-vdW-DF2, 7 differences between them of over 0.2 eV (0.61 on average) were 25% off, and 100% had the right sign. So rev-vdW-DF2 missed our pass mark (0.2 eV and 25%, with differences under 50% off and 85% right in sign). Trends between faces are barely tested. No measured case had a halogen, a precursor or a large ligand, or was on Mo or a compound.", "A random 75 early fragments were searched again, about three times as hard and from another seed. In rev-vdW-DF2 that found a state over 0.1 eV lower (3% of a mean formation energy) in 6 of them, by at most 0.8 eV. The larger ones among them had had about 50 to 65 starts on PET-MAD, where later ones have 112."], "adsorption_energy_eV": {"reaction": "Si(CH3)3(N(C(CH3)(NCH3))(CH3))(g) → Si(CH3)3(N(C(CH3)(NCH3))(CH3))*", "rev-vdW-DF2": -2.07, "r²SCAN+rVV10": -2.45, "optB88-vdW": -2.05, "RPBE": 0.62, "range": "3.07 eV, 171% of their mean size (0.40 eV without RPBE)", "signs": "differ, but only by RPBE's"}, "formation_energy_eV": {"reaction": "7 CH4(g) + 2 NH3(g) + SiH4(g) → Si(CH3)3(N(C(CH3)(NCH3))(CH3))* + 10 H2(g)", "rev-vdW-DF2": 2.88, "r²SCAN+rVV10": 3.14, "optB88-vdW": 2.77, "RPBE": 7.02, "range": "4.25 eV, 108% of their mean size (0.37 eV without RPBE)", "signs": "agree"}, "desorption": {"about": "Whole, by detailed balance with an ideal gas, assuming that every collision sticks with no barrier, on 15 sites a nm². It may react sooner. The adsorbate's atoms vibrate harmonically on a rigid slab, with imaginary modes and those under 50 cm⁻¹ raised to that, which understates the entropy of what is loosely bound.", "°C": [200, 300, 400], "rev-vdW-DF2_zero_point_change_on_adsorbing_eV": -0.02, "free_energy_of_adsorption_at_10_Pa_eV": {"rev-vdW-DF2": [-0.38, -0.02, 0.33], "r²SCAN+rVV10": [-0.77, -0.41, -0.05], "optB88-vdW": [-0.36, 0.0, 0.35]}, "log10_rate_constant_per_s": {"rev-vdW-DF2": [-0.3, 3.6, 6.2], "r²SCAN+rVV10": [-4.4, 0.2, 3.4], "optB88-vdW": [-0.1, 3.7, 6.4], "range": [4.3, 3.5, 3.0]}, "unbound_at_this_structure_or_too_weakly_bound_for_a_rate_in": ["RPBE"]}, "in_rev-vdW-DF2": {"bonded": "N to 2 Ru; C to 1 Ru; N to 1 Ru", "bonds_to_the_slab_Å": {"N5–Ru(s)": [2.09, 2.24], "C6–Ru(s)": [2.13], "N11–Ru(s)": [2.35]}, "own_bonds_Å": {"C1–N5": 1.48, "N5–C6": 1.46, "C6–C7": 1.53, "C6–N11": 1.55, "N11–C12": 1.49, "N11–Si16": 1.84, "Si16–C17": 1.87, "Si16–C21": 1.87, "Si16–C25": 1.89}, "bader_charge_e": -0.43, "bader_charges_e": {"C1": 0.3, "N5": -0.98, "C6": 0.4, "C7": 0.01, "N11": -1.27, "C12": 0.26, "Si16": 2.82, "C17": -0.73, "C21": -0.75, "C25": -0.7}, "work_function_eV": {"clean": 5.29, "with_it": 4.16}, "d_band_centre_of_the_bonded_atoms_when_clean_eV": -1.46, "largest_move_of_a_slab_atom_Å": 0.12, "wavenumbers_cm-1": "55 59 74 106 119 149 154 162 179 188 207 214 224 233 245 265 280 293 294 327 337 349 381 417 469 505 559 622 640 653 669 680 716 740 748 801 815 829 833 969 996 1010 1037 1057 1066 1090 1113 1155 1210 1238 1249 1337 1346 1349 1379 1388 1392 1396 1403 1407 1410 1416 1424 1427 1438 1461 2671 2697 2891 2899 2910 2920 2939 2942 2965 2975 2983 2989 3007 3013 3018 3028 3034 3037", "poses_and_their_eV_above_it_on_the_structures_mesh": [["N to 2 Ru; C to 1 Ru; N to 1 Ru", 0.0], ["N to 2 Ru; C to 1 Ru; N to 1 Ru", 0.02], ["N to 1 Ru", 0.46]], "structure_Å": "C1 0.00 0.00 2.85; H2 0.06 -1.03 2.46; H3 0.94 0.21 3.38; H4 -0.83 0.05 3.57; N5 -0.19 0.93 1.72; C6 -0.31 2.35 1.99; C7 0.69 2.84 3.03; H8 0.83 3.93 3.01; H9 1.67 2.39 2.80; H10 0.41 2.55 4.06; N11 -1.75 2.84 2.26; C12 -1.70 4.26 2.69; H13 -0.97 4.83 2.06; H14 -1.33 4.38 3.73; H15 -2.69 4.73 2.61; Si16 -2.90 2.02 3.45; C17 -4.43 3.10 3.60; H18 -4.81 3.43 2.62; H19 -5.22 2.50 4.07; H20 -4.27 3.99 4.23; C21 -3.47 0.32 2.94; H22 -3.96 -0.16 3.80; H23 -4.30 0.40 2.19; H24 -2.71 -0.37 2.55; C25 -2.11 1.95 5.16; H26 -2.88 1.58 5.86; H27 -1.24 1.29 5.24; H28 -1.81 2.95 5.52; Ru(s) -1.30 0.56 -0.01; Ru(s) 1.32 0.63 0.09; Ru(s) 0.04 2.97 -0.02; Ru(s) -2.63 2.93 0.08"}, "run_times": ["a search for a fragment's poses with the learned potential PET-MAD (128 atoms): 1,785 s on 16 vCPUs (AMD EPYC).", "relaxations with a learned potential, and not DFT (128 atoms): 42 s on one shared H100.", "rev-vdW-DF2 relaxation of a slab, 5 runs (100 to 128 atoms): 82 to 456 s each on 16 vCPUs (AMD EPYC, Intel Xeon).", "rev-vdW-DF2 single point on a slab, with a search for lower electronic states, 2 runs (100 atoms): 47 to 779 s each on 16 vCPUs (AMD EPYC).", "r²SCAN+rVV10 single point on a slab, with a search for lower electronic states, 2 runs (100 to 128 atoms): 266 to 639 s each on 16 vCPUs (AMD EPYC, Intel Xeon).", "optB88-vdW single point on a slab, with a search for lower electronic states, 2 runs (100 to 128 atoms): 78 to 310 s each on 16 vCPUs (AMD EPYC, Intel Xeon).", "RPBE single point on a slab, with a search for lower electronic states, 2 runs (100 to 128 atoms): 54 to 95 s each on 16 vCPUs (AMD EPYC).", "a run of the DFT code that needed more memory (128 atoms): 2,210 s on 16 vCPUs (Intel Xeon).", "rev-vdW-DF2 single point on a slab, with a search for lower electronic states (128 atoms): 648 s on 32 vCPUs (Intel Xeon).", "rev-vdW-DF2 force constants of an adsorbate by finite differences in the DFT code, 5 runs (128 atoms): 1,351 to 4,547 s each on 16 vCPUs (AMD EPYC, Intel Xeon)."]}